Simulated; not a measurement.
{"formula": "MnAl2Se3S", "space_group": "P1", "property": "surface energy and band edges", "of": {"face": "(1 -1 0)", "terminations": ["Se, with AlSe at 0.14 Å beneath it as cut", "MnAlSeS, with AlSe at 1.92 Å beneath it as cut"]}, "method": {"name": "r²SCAN on a slab", "program": "dft"}, "notes": ["The cut breaks 4.7 Al–Se (2.40 Å) and 2.4 Mn–Se (2.55 Å) bonds per nm², for the two new faces together.", "The slab's two sides differ, so its energy and stress are their means, and any pair of numbers is in the order of the terminations.", "The slab is bare and stoichiometric. A learned potential (PET-OMat) chose its cut.", "The remaining notes are on the crystal's structure and ground state.", "r²SCAN can choose the wrong magnetic order, or give one to a crystal that really has none."], "caution": "Some of these results are doubtful; see the notes after them.", "values": {"mean_surface_energy_J_per_m2": null, "ionisation_energy_eV": null, "electron_affinity_eV": null}, "structure": {"cell": {"a": 5.628, "b": 5.679, "c": 6.631, "alpha": 115.28, "beta": 114.29, "gamma": 90.54}, "sites": [["Mn", "1a", 0, 0, 0], ["Al", "1a", 0.2418, 0.7312, 0.4868], ["Al", "1a", 0.4846, 0.4861, 0.9951], ["Se", "1a", 0.1123, 0.5899, 0.7261], ["Se", "1a", 0.6003, 0.1188, 0.7272], ["Se", "1a", 0.8598, 0.8613, 0.2601], ["S", "1a", 0.3692, 0.389, 0.2463]], "relaxed_in": "r²SCAN", "starting_structure": "a calculated one from the Open Quantum Materials Database", "slab": {"atoms": 70, "thickness_A": 20.1, "surface_cell": {"a": 6.67, "b": 13.04, "gamma": 102.9}}}, "ground_state": {"method": "r²SCAN", "program": "dft", "energy_above_hull_meV_per_atom": 3, "magnetic_order": "antiferromagnetic"}, "notes_on_the_results": {"notes": ["As cut, the slab has an electric field inside, from a polar cut or from charge that passes between its sides, and it wasn't relaxed. Another termination of this face needn't have one. Such a field tilts a slab's levels, and makes its energy depend on its thickness. So its figures are unreliable, and none is given as a value.", "The remaining notes are on the crystal's structure and ground state.", "Without a U, the gap in r²SCAN of a compound with moments on an open d shell can be several times too narrow."], "on_the_method": {"known_error": "None applies, since it gives no value."}}, "run_times": {"this_property": ["The learned potential PET-OMat, first guess at the structure, which DFT may not use (14 atoms): 10 s on 4 vCPUs (AMD EPYC).", "The learned potential PET-OMat, screening and relaxations of candidate slabs, 6 runs (at most 96 atoms): from 65 s (1 face) to 3.5 min (13 faces) on 16 vCPUs, summing to 12 min.", "r²SCAN single point, 34 runs (spin-polarised): from 7 s (14 atoms, 40 k-points) to 8.9 min (70 atoms, 45 k-points, cell with vacuum) on 16 vCPUs, summing to 85 min.", "r²SCAN relaxation in a fixed cell, 2 runs (4 k-points, spin-polarised, cell with vacuum): 77 s (56 atoms, 6 steps) and 3.7 min (84 atoms, 7 steps) on 16 vCPUs.", "r²SCAN single point with band energies (84 atoms, 9 k-points, bands at 14 k-points, spin-polarised, cell with vacuum): 6.3 min on 16 vCPUs (AMD EPYC).", "r²SCAN single point with band energies (14 atoms, 24 k-points, bands at 1 k-point, spin-polarised): 17 s on 4 vCPUs (AMD EPYC).", "HSE06 single point with band energies (14 atoms, 24 k-points, bands at 5 k-points, spin-polarised): 54 s on 16 vCPUs (AMD EPYC).", "HSE06 single point (56 atoms, 4 k-points, spin-polarised, cell with vacuum): 5.5 min on 16 vCPUs (AMD EPYC).", "Together these used 31 vCPU-hours.", "These runs were for 10 cuts of its faces together."]}}